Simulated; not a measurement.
{"formula": "Na2Ag2CdBr6", "space_group": "C2/m", "property": "effective masses", "method": {"name": "r²SCAN+rVV10 without spin–orbit coupling or phonons, as the bare bands' conductivity masses, averaged over each edge's carriers at 300 K", "program": "The DFT code and BoltzTraP2 26.3.1", "known_error": "In our tests against HSE06 with spin–orbit coupling, r²SCAN's mean masses were 8% off for the electrons of 12 semiconductors and 13% off for the holes of nine, which were mostly too light."}, "notes": ["A carrier's mass is the harmonic mean over directions.", "The distance to the next band is the least at one k-point, among the states within 0.1 eV of the edge.", "Coordinates of k are in the reciprocal axes of the conventional cell.", "The remaining notes are on the crystal's structure and ground state.", "r²SCAN+rVV10 puts Cu's and Ag's filled d levels too high, so such a compound's gap is typically 1 to 2 eV too narrow, and can close."], "values": {"electron_mass_mₑ": 0.33, "electron_masses_by_direction_mₑ": {"at 4° from [101]": 0.31, "along b": 0.33, "at 6° from [10−1]": 0.35}, "electron_density_of_states_mass_mₑ": 0.32, "effective_density_of_conduction_states_at_300_K_per_cm3": 4.5e+18, "conduction_bottom_at": "Γ", "distance_to_the_next_conduction_band_eV": 2.06, "hole_mass_mₑ": 1.9, "hole_masses_by_direction_mₑ": {"at 7° from the normal to the ab plane": 1.3, "along b": 1.8, "at 7° from a": 3.3}, "hole_density_of_states_mass_mₑ": 3.3, "effective_density_of_valence_states_at_300_K_per_cm3": 1.5e+20, "valence_top_at": "near k = (0.44, 0, 0.31)", "distance_to_the_next_valence_band_eV": 0.02}, "structure": {"cell": {"a": 7.133, "b": 12.305, "c": 6.943, "beta": 109.45}, "sites": [["Na", "4g", 0, 0.3328, 0], ["Ag", "4h", 0, 0.171, 0.5], ["Cd", "2a", 0, 0, 0], ["Br", "4i", 0.2347, 0, 0.759], ["Br", "8j", 0.2402, 0.1621, 0.2528]], "relaxed_in": "r²SCAN+rVV10", "starting_structure": "a calculated one from the Alexandria database"}, "ground_state": {"method": "r²SCAN+rVV10", "program": "dft", "energy_above_hull_meV_per_atom": 21, "magnetic_order": "none"}, "run_times": {"this_property": ["r²SCAN+rVV10 single point with band energies, 6 runs (11 atoms, 36 k-points): from 10 s (bands at 64 k-points) to 36 s (bands at 261 k-points) on 16 vCPUs, summing to 2.0 min.", "r²SCAN+rVV10 single point with band energies (11 atoms, 36 k-points, bands at 1 k-point): 13 s on 4 vCPUs (Intel Xeon).", "BoltzTraP2, band interpolation and Boltzmann transport (11 atoms, 5 bands, 650 irreducible k-points): 23 s on 4 vCPUs (AMD EPYC).", "Together these used 34 vCPU-minutes."]}}